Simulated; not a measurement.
{"material": "amorphous C₇₆H₂₄ at 2.646 g/cm³", "nominal_atomic_percent": {"C": 76.0, "H": 24.0}, "how_its_cells_were_made": "Learned potentials (NEPs) cooled 6 melts of about 118 atoms (starting temperature 4000 K) at 8.8 to 560 K/ps, at the stated density. Of several coolings of each, the amorphous one of lowest energy was annealed by the learned potential PET-MAD. The amorphous ones were 6 from NEP89. VASP, in r²SCAN+rVV10 without spin, then relaxed each glass's atoms at 0 K. Springs hindered gas molecules from forming while it was hot. The density is an input. So fast a quench leaves far more dangling bonds than a real film has, and the composition may really crystallise or unmix.", "cells": 6, "density": {"method": "It's an input.", "g_per_cm3": 2.65}, "pressure": {"method": "The static pressure at that density, in r²SCAN+rVV10 by our DFT code.", "known_error": "It was within 1.5 GPa of VASP's in 19 films. It depends on the quench, and isn't a prediction of a deposited film's stress.", "caution": "Some of these results are doubtful; see the notes after them.", "gpa": 19.4, "notes_on_the_results": {"caution": ["At this density the quenched network is strongly compressed, so the values below aren't those of a film that is free of stress."]}}, "thermal_conductivity": {"method": "Calculated by the harmonic theory of Allen and Feldman, in r²SCAN+rVV10 without spin, by our plane-wave PAW DFT code. That relaxed each cell's atoms again at its volume, to 0.003 eV/Å, and found its force constants by perturbation theory, at 500 eV and the k-point (¼, ¼, ¼). They were interpolated to 4×4×4 wavevectors. The long-ranged forces of the Born charges are left out in every cell, where the filled and empty levels at that k-point, which may be a defect's, lie within 0.5 eV, and the levels there are smeared by 0.05 eV. A mode's diffusivity sums its couplings to the others by the heat flux, and we gave that sum's delta function a Gaussian's standard deviation of 2.9 to 3 meV, which is four spacings of the lower half of the modes. The modes have Bose–Einstein statistics, and the structure is frozen at every temperature. Anharmonicity, the long free paths of sound waves, any electrons' heat and a film's interfaces are left out.", "known_error": "It failed its check, and can read far too low. For 17 films of silicon nitride, silicon and carbon at room temperature, it gave a median 0.7 of the measured value, and 0.4 to 1.0 for eight in ten. It told them apart no better than one constant does. Hydrogenated silicon came out at a third of the measured value, and a bulk diamond-like carbon at under a tenth. Three carbon films read 0.8 to 1.5 at room temperature, and 0.4 to 0.9 at 100 K.", "numerical_tests": "In tests on ten networks' cells, more k-points moved the value at 300 K by 1% or less, and the Born charges' forces by up to 3%. Twice the atoms raised silicon's by 11%. VASP's force constants, with our own sum, agreed within about 1% in one cell.", "cautions": ["Some of these results are doubtful; see the notes after them."], "at_300_k_w_per_m_k": 1.85, "its_standard_error_over_the_cells": 0.01, "by_cell_at_300_k_w_per_m_k": {"1": 1.83, "2": 1.86, "3": 1.91, "4": 1.84, "5": 1.83, "6": 1.85}, "thermal_diffusivity_at_300_k_mm2_per_s": 0.952, "by_temperature_w_per_m_k": {"100 K": 0.431, "150 K": 0.813, "200 K": 1.2, "250 K": 1.55, "300 K": 1.85, "400 K": 2.32, "500 K": 2.64, "600 K": 2.86}, "notes_on_the_results": {"cautions": ["In cells 1, 2, 3, 4 and 6, halving or doubling the Gaussian changes the value at 300 K by 10 to 13%.", "In every cell, halving or doubling the Gaussian changes the value at 100 K by 31 to 40%."]}}, "minimum_thermal_conductivity": {"method": "Cahill and Pohl's formula, for comparison, with the speeds of sound from Voigt's averages of VASP's r²SCAN+rVV10 elastic constants. For those a learned potential proposed how the ions follow a strain.", "known_error": "For 17 films, the value at 300 K was a median 0.75 of the measured one, and 0.55 to 1.5 for eight in ten. It told them apart no better than one constant does.", "longitudinal_and_transverse_speeds_km_per_s": [14.1, 8.32], "at_300_k_w_per_m_k": 2.0, "at_high_temperature_w_per_m_k": 5.2}, "thermodynamics": {"method": "Our harmonic sums over the same r²SCAN+rVV10 modes of our DFT code, at constant volume.", "known_error": "They weren't checked against measurements. They leave out anharmonicity, expansion, the glass transition and the configurational entropy.", "heat_capacity_j_per_g_k": {"100 K": 0.0868, "150 K": 0.216, "200 K": 0.376, "250 K": 0.553, "300 K": 0.735, "400 K": 1.08, "500 K": 1.37, "600 K": 1.59}, "vibrational_entropy_at_300_k_j_per_k_and_mole_of_atoms": 3.68, "zero_point_energy_mev_per_atom": 212.0}, "vibrations": {"method": "Our sums over the same harmonic r²SCAN+rVV10 modes and Allen–Feldman diffusivities of our DFT code, with the cells pooled. A participation ratio is 1 where all atoms share a mode's energy equally.", "known_error": "They weren't checked against measurements. In four cells of various glasses, VASP's wavenumbers agreed within about 5 cm⁻¹ (root mean square). So small a cell describes the lowest band poorly, and overstates a localised mode's participation ratio.", "columns": ["per cent of the modes", "their mean diffusivity in mm²/s", "per cent of the conductivity at 300 K", "their mean participation ratio at Γ"], "by_wavenumber_per_cm": {"0 to 200": [1.2, 3.345, 15.1, 0.32], "200 to 400": [7.4, 1.298, 30.8, 0.39], "400 to 600": [11.8, 0.94, 26.5, 0.44], "600 to 800": [13.7, 0.772, 17.1, 0.44], "800 to 1000": [12.1, 0.566, 6.9, 0.38], "1000 to 1200": [14.3, 0.318, 2.6, 0.33], "1200 to 1400": [18.5, 0.157, 0.9, 0.27], "1400 to 1600": [9.5, 0.062, 0.1, 0.12], "1600 to 1800": [3.4, 0.023, 0.0, 0.05], "2800 to 3000": [0.6, 0.001, 0.0, 0.01], "3000 to 3200": [4.2, 0.002, 0.0, 0.01], "3200 to 3400": [2.9, 0.002, 0.0, 0.01], "3400 to 3600": [0.3, 0.0, 0.0, 0.01]}}, "run_times": ["r²SCAN+rVV10 relaxation, perturbation theory and Allen–Feldman sums in our DFT code, 6 runs (117 to 123 atoms): 258 to 398 s each on 16 vCPUs (AMD EPYC)."]}